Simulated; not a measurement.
{"formula": "BaAgAu", "space_group": "P-6m2", "property": "plasma frequency and Fermi velocity", "method": {"name": "r²SCAN", "program": "The DFT code and BoltzTraP2 26.3.1", "known_error": "In our tests on 28 metals, its plasma frequencies missed the measured ones by 13% in the median and were mostly too high, most of all in the magnets Fe and FeSn, at 1.7 and 2.6 times the measured."}, "notes": ["BoltzTraP2 interpolated the bands from 440 irreducible k-points. The sums over the Fermi surface are at 300 K, without spin–orbit coupling. The plasma frequency is Drude's, unscreened. All electrons are taken to have one mean free path λ, which isn't calculated. Correlations that make electrons heavier are left out."], "values": {"plasma_frequency_eV": 3.91, "rms_fermi_velocity_1e5_m_per_s": 7.57, "resistivity_times_mean_free_path_1e-16_ohm_m2": 24.9, "lowest_plasma_frequency_eV": 3.06, "highest_plasma_frequency_eV": 4.28, "resistivity_times_mean_free_path_along_best_axis_1e-16_ohm_m2": 21.3, "resistivity_times_mean_free_path_along_worst_axis_1e-16_ohm_m2": 37.7}, "structure": {"cell": {"a": 4.834, "c": 4.288}, "sites": [["Ba", "1a", 0, 0, 0], ["Ag", "1d", "1/3", "2/3", 0.5], ["Au", "1f", "2/3", "1/3", 0.5]], "relaxed_in": "r²SCAN", "starting_structure": "a calculated one from the Open Quantum Materials Database"}, "ground_state": {"method": "r²SCAN", "program": "dft", "energy_above_hull_meV_per_atom": 0, "magnetic_order": "none"}, "notes_on_the_results": {"notes": ["The plasma frequency is 4.28 eV in the ab plane and 3.06 along c, with a root mean square of 3.91. On their own k-mesh, these sums have 0.30 states per eV and atom at the Fermi level.", "The resistivity times λ is 21.3 × 10⁻¹⁶ Ω m² in the ab plane and 37.7 along c, with a harmonic mean of 24.9."]}, "run_times": {"this_property": ["r²SCAN single point with band energies, 5 runs (3 atoms, 576 k-points): from 13 s (bands at 84 k-points) to 28 s (bands at 320 k-points) on 4 vCPUs (AMD EPYC), summing to 1.7 min.", "BoltzTraP2, band interpolation and Boltzmann transport, 3 runs (3 atoms, 3 bands): from 9 s (84 irreducible k-points) to 10 s (192 irreducible k-points) on 4 vCPUs (AMD EPYC), summing to 28 s.", "Together these used 8.6 vCPU-minutes."]}}